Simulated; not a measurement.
{"step": "cyclo[CH2CH2CH2CHCH]* → cyclo[CH2CH2CHCHCH]* + H*", "face": "Pt(111)", "about": "Part of a network of reactions for the thermal atomic layer deposition of Pt on itself. The slab was cut from the crystal at rev-vdW-DF2's lattice (a = 3.954 Å), and is 6.8 Å thick, with its lowest 50% of atoms held. In rev-vdW-DF2's tests of this slab with Cl, CO and an adatom, a finer k-mesh than the energies' moved an energy of adsorption by up to 0.02 eV (1.5%), a wider cell (where the site was the same) by 0.03 eV (1.7%), and more held layers by 0.04 eV (2.7%), where the percentages are of those energies' mean size.", "method": "Plane-wave PAW DFT in our DFT code. rev-vdW-DF2 made the structures and vibrations, from starts that learned potentials proposed, and r²SCAN+rVV10, optB88-vdW and RPBE are single points on those structures. optB88-vdW is close kin to rev-vdW-DF2, so their agreement shows little, and RPBE has no dispersion, so it binds large fragments too weakly. A star marks what is adsorbed. Each fragment is alone in its cell on a clean face, where a film that grows is crowded and rough. Energies are electronic, with no zero-point energy unless they say so. The slab is Pt76, with its lowest 38 atoms held, in a cell of 1.29 nm² by 25 Å, with a dipole correction. Its k-mesh is 2×2 shifted for structures and 3×3 shifted for energies, which are extrapolated from a Gaussian smearing of 0.2 eV. Each energy had a search for lower electronic states. rev-vdW-DF2's also tested for a magnet, and the other methods have spin only where it found one. Wavenumbers are with the slab held still, so by the reduced mass the stretch of a bond to one of its atoms is too low, by up to about half where that atom is much the lighter. Reactants and products are each at their lowest found, and apart, from runs that aren't among those timed here. Free molecules and solids were relaxed in rev-vdW-DF2 too, in cells and meshes of their own, and each method has one cutoff for them and the slab. Atoms count as bonded within 1.22 times the sum of their covalent radii plus 0.1 Å, and hollows of different stacking aren't told apart.", "search": "The learned potential PET-MAD began 18 scans and 40 guesses with the bonds half made, and refined the lowest, which it also tried at 24 other places. Another learned potential climbed from 32 copies of the lowest tops. DFT tried 3 of the lowest paths, and a lower one may exist. Moves between sites and conformers are taken to be faster than the step. One calculator jumped between all these structures, which is the likely cause of any warning on its trajectory's energy.", "known_errors": ["Against 15 barriers of small molecules on Ru, Rh, Ir and NiAl, derived from measurements (three are those of functionals that match molecular beams, one of them RPBE), the mean absolute error was 0.41 eV (46% of the mean size) in rev-vdW-DF2, 0.50 (55%) in r²SCAN+rVV10, 0.35 (39%) in optB88-vdW and 0.16 (18%) in RPBE. On average rev-vdW-DF2 put the 7 from the gas 0.56 eV (77%) too low, the 5 splittings on the surface 0.29 eV (31%) too low and the 3 recombinations 0.28 eV (22%) too high. In rev-vdW-DF2, 29 differences between them of over 0.2 eV (0.87 on average) were 58% off, and 86% had the right sign. So rev-vdW-DF2 missed our pass mark (0.2 eV and 25%, with differences under 50% off and 85% right in sign). RPBE met it. Trends between faces are barely tested. No measured case had a halogen, a precursor or a large ligand, or was on Mo or a silicide.", "A random 162 steps were searched again on PET-MAD alone, about three times as hard and from another seed. In rev-vdW-DF2 its top was over 0.1 eV lower (about 14% of a typical barrier) in 24, and that much higher in 11. Only 10 of the lower ones were converged saddles that lead to the products, and those were at most 0.5 eV lower.", "As a test of the program alone, VASP made r²SCAN+rVV10 single points on the same structures for 1099 steps of smaller fragments without spin. Its barriers differed from our DFT code's by a mean 0.004 eV (0.6% of their mean size), and by at most 0.03."], "outcome": "The top is a saddle that was converged on DFT's forces, with a negative curvature along its mode. DFT relaxations from its two sides gave the structures before and after it. Those could stop at 0.05 eV/Å, so either may be a shelf and no true minimum.", "top_above_the_reactants_eV": {"rev-vdW-DF2": 0.74, "r²SCAN+rVV10": 0.7, "optB88-vdW": 0.86, "RPBE": 0.89, "range": "0.19 eV, 24% of their mean size (0.16 eV without RPBE)"}, "top_above_the_free_molecule_eV": {"rev-vdW-DF2": -0.95, "r²SCAN+rVV10": -1.33, "optB88-vdW": -0.83, "RPBE": 0.51, "range": "1.84 eV, 203% of their mean size (0.50 eV without RPBE)", "signs": "differ, but only by RPBE's"}, "reaction_energy_eV": {"rev-vdW-DF2": -0.18, "r²SCAN+rVV10": -0.31, "optB88-vdW": -0.06, "RPBE": 0.02, "range": "0.33 eV, 232% of their mean size (0.25 eV without RPBE)", "signs": "too near zero to tell"}, "rates": {"about": "By transition-state theory, at kT/h over the highest in free energy of the top and the two sides, with no tunnelling, diffusion or count of equivalent paths. Where two fragments meet, a constant is per site, and is to be multiplied by both coverages. The adsorbate's atoms vibrate harmonically on a rigid slab, with imaginary modes and those under 50 cm⁻¹ raised to that, which understates the entropy of what is loosely bound.", "°C": [200, 300, 400], "forward": {"rev-vdW-DF2_zero_point_change_to_the_top_eV": -0.13, "rev-vdW-DF2_prefactor_over_the_top_at_300_°C_per_s": "1.2e+13", "log10_rate_constant_per_s": {"rev-vdW-DF2": [6.6, 7.8, 8.6], "r²SCAN+rVV10": [7.0, 8.1, 8.9], "optB88-vdW": [5.3, 6.7, 7.7], "RPBE": [4.9, 6.4, 7.5], "range": [2.1, 1.7, 1.4], "range_without_RPBE": [1.7, 1.4, 1.2]}}, "backward": {"rev-vdW-DF2_zero_point_change_to_the_top_eV": 0.02, "rev-vdW-DF2_prefactor_over_the_top_at_300_°C_per_s": "1.8e+13", "log10_rate_constant_per_s": {"rev-vdW-DF2": [3.2, 5.0, 6.3], "r²SCAN+rVV10": [2.3, 4.3, 5.6], "optB88-vdW": [3.3, 5.1, 6.3], "RPBE": [3.8, 5.5, 6.7], "range": [1.5, 1.2, 1.1], "range_without_RPBE": [1.0, 0.8, 0.7]}}, "from_the_gas": {"about": "Of an ideal gas that is trapped at every collision, and then either leaves or takes this step, on 15 sites a nm².", "collisions_per_site_and_s_at_10_Pa": [9800.0, 8900.0, 8200.0], "log10_chance_per_collision": {"rev-vdW-DF2": [0.0, 0.0, 0.0], "r²SCAN+rVV10": [0.0, 0.0, 0.0], "optB88-vdW": [0.0, 0.0, 0.0], "RPBE": [-9.6, -8.7, -8.0], "range": [9.6, 8.7, 8.0], "range_without_RPBE": [0.0, 0.0, 0.0]}}}, "in_rev-vdW-DF2": {"apart": {"cyclo[CH2CH2CH2CHCH]*": "C to 1 Pt (×2)", "cyclo[CH2CH2CHCHCH]*": "C to 1 Pt (×3)", "H*": "H to 3 Pt"}, "along_the_path": {"before": {"eV_against_the_top_on_the_structures_mesh": -0.61, "parting_C5–H7_Å": 1.11, "bonded": "C to 1 Pt (×2)"}, "top": {"eV_against_the_top_on_the_structures_mesh": 0.0, "parting_C5–H7_Å": 1.49, "bonded": "C to 1 Pt (×3); H to 1 Pt"}, "after": {"eV_against_the_top_on_the_structures_mesh": -0.88, "parting_C5–H7_Å": 3.91, "bonded": "C to 1 Pt (×3); H to 3 Pt"}}, "at_the_top": {"bonds_to_the_slab_Å": {"C1–Pt(s)": [2.1], "C3–Pt(s)": [2.12], "C5–Pt(s)": [2.32], "H7–Pt(s)": [1.62]}, "own_bonds_Å": {"C1–C3": 1.5, "C3–C5": 1.51, "C5–C8": 1.53, "C1–C11": 1.53, "C8–C11": 1.55}, "bader_charge_e": 0.22, "bader_charges_e": {"C1": -0.04, "C3": -0.04, "C5": -0.08, "C8": 0.04, "C11": 0.03}, "work_function_eV": {"clean": 5.95, "with_it": 4.95}, "d_band_centre_of_the_bonded_atoms_when_clean_eV": -2.18, "largest_move_of_a_slab_atom_Å": 0.17, "wavenumbers_cm-1": "791i 49 110 134 189 220 355 441 460 569 694 715 754 860 887 890 911 937 996 1034 1059 1112 1154 1178 1202 1206 1229 1284 1293 1412 1427 1958 2918 2924 2941 2973 2983 2993 2997", "structure_Å": "C1 0.00 0.00 2.16; H2 -1.06 -0.09 2.44; C3 0.73 -1.31 2.07; H4 0.33 -2.15 2.67; C5 2.18 -0.98 2.35; H6 2.72 -1.84 2.79; H7 3.40 -0.93 1.50; C8 2.22 0.31 3.17; H9 3.02 0.99 2.85; H10 2.43 0.04 4.22; C11 0.82 0.94 3.05; H12 0.85 1.97 2.66; H13 0.33 1.00 4.03; Pt(s) -0.02 0.60 0.15; Pt(s) 0.38 -2.17 0.16; Pt(s) 2.64 -0.55 0.11"}}, "notes": ["No barrier was sought between the gas and its adsorbed state."], "run_times": ["a search for a fragment's poses with the learned potential PET-MAD (89 atoms): 363 s on 16 vCPUs (AMD EPYC).", "a search for a step's saddles with the learned potential PET-MAD (89 atoms): 659 s on 16 vCPUs (AMD EPYC).", "rev-vdW-DF2 search for a saddle and its ends in our DFT code, with the learned potential PET-MAD choosing the steps (89 atoms): 1,226 s on 16 vCPUs (AMD EPYC).", "rev-vdW-DF2 relaxation of a slab in our DFT code (76 atoms): 85 s on 16 vCPUs (Intel Xeon).", "rev-vdW-DF2 single point on a slab in our DFT code, with a search for lower electronic states, 3 runs (76 to 89 atoms): 26 to 529 s each on 16 vCPUs (AMD EPYC).", "r²SCAN+rVV10 single point on a slab in our DFT code, with a search for lower electronic states, 2 runs (76 to 89 atoms): 201 to 700 s each on 16 vCPUs (AMD EPYC, Intel Xeon).", "optB88-vdW single point on a slab in our DFT code, with a search for lower electronic states, 2 runs (76 to 89 atoms): 106 to 147 s each on 16 vCPUs (AMD EPYC, Intel Xeon).", "RPBE single point on a slab in our DFT code, with a search for lower electronic states, 2 runs (76 to 89 atoms): 88 to 94 s each on 16 vCPUs (AMD EPYC, Intel Xeon).", "searches for saddles and their ends with a learned potential, and not DFT (89 atoms): 20 s on one shared H100.", "rev-vdW-DF2 force constants of an adsorbate by finite differences in our DFT code, 3 runs (89 atoms): 552 to 870 s each on 16 vCPUs (AMD EPYC)."]}